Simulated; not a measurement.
{"formula": "V2Ga2Al7", "space_group": "C2/m", "property": "magnetic ground state among collinear orders", "method": {"name": "r²SCAN", "program": "dft", "known_error": "On metals of V to Ni other than oxides and halides in our tests, it told rightly whether a magnet has a net moment or is an antiferromagnet in 82 of 96, made strong magnets' net moments 14% too large on average, and gave moments to 13 of 22 that have no magnetic order. Its competing phases and elements may have used any of our builds. Put on one zero, their energies agreed within 0.13 meV per atom in nine of ten, but about one magnetic run in fifty ended in another state."}, "notes": ["The moments are spins alone, and a site's is that within a sphere whose radius is about 0.4 of its atom's shortest bond.", "Plain r²SCAN's moments in the antiferromagnetic metals that we tested were about right where the measured ones are large, but 1 to 2 μB too high where those are about 2 μB or less. Plain r²SCAN also gives moments, small or large, to many metals that have no magnetic order."], "caution": "Some of these results are doubtful; see the notes after them.", "structure": {"cell": {"a": 6.773, "b": 8.203, "c": 6.546, "beta": 110.28}, "sites": [["V", "4i", 0.3997, 0, 0.7022], ["Ga", "4g", 0, 0.2791, 0], ["Al", "2c", 0, 0, 0.5], ["Al", "4i", 0.1939, 0, 0.97], ["Al", "8j", 0.1962, 0.3077, 0.6568]], "relaxed_in": "r²SCAN", "starting_structure": "a calculated one from the Alexandria database"}, "values": {"magnetic_order": "antiferromagnetic", "kind_of_order_is_decided_in_this_method": false, "net_moment_μB_per_formula_unit": 0.0, "site_moments_μB": {"V": [0.59, -0.59]}, "list_of_orders": [{"order": "the ground state's order (spins opposed in all of the V–V pairs at 3.64 Å)", "energy_meV_per_magnetic_atom": -1.3}, {"order": "no moments", "energy_meV_per_magnetic_atom": 0}]}, "ground_state": {"method": "r²SCAN", "program": "dft", "energy_above_hull_meV_per_atom": 87}, "notes_on_the_results": {"notes": ["By their coarse meshes of k-points, the list's energies can be several meV off.", "The magnetic order is undecided, since the lowest states are too close to rank with confidence. The values are for one of them. Spins are parallel out to 3.37 Å, and opposed in all of the V–V pairs at 3.66 Å and in all at 4.92 Å. Only some starts reach its moments, and DFT often gives such a metal moments that the real one lacks, so this one's may not be real.", "This is the lowest state found from 15 collinear starts. The list's distances and energies, per V, are from rougher runs with fewer k-points, on the structure relaxed from parallel spins. With the two compared states relaxed and with the full k-points, this state lies 3.8 meV per V below the state without moments."]}}